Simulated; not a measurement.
{"material": "amorphous Al₈₇La₁₃ oxide", "family": "amorphous high-κ oxides", "design": {"base": "Al", "second": "La", "second_percent": 13, "third": null, "third_percent": 0, "fourth": null, "fourth_percent": 0, "nitrogen": 0}, "nominal_atomic_percent": {"Al": 34.8, "La": 5.2, "O": 60.0}, "method": "The learned potential PET-MAD-S 1.6 cooled 6 melts of about 100 atoms (starting temperature 3200 to 3600 K) at 70 to 78 K/ps, with its pressure corrected to DFT's, to 45% of their starting temperature, and then to 300 K in a few ps. r²SCAN+rVV10 then relaxed each glass's atoms and volume at 0 K. Springs kept the hot anions from pairing. So fast a quench leaves more disorder than a real glass has, and the composition may really crystallise or unmix. VASP then calculated the cells in r²SCAN+rVV10 at one k-point, without spin. A cell counts as relaxed if no force is over 0.15 eV/Å. A learned potential proposes how the ions follow a strain or a field, and directions in which it slides are pinned. That can leave one cell's modulus a fifth too high. The moduli are Voigt's averages, an upper bound. Neighbours are counted within 1.32 times the cation's usual distance to its three nearest anions, and their means are over the cations. The mean bond length averages each kind of bond's median. The formation energy is from the elements' crystals and molecules, whose runs had their own cutoff and k-meshes, with no correction. ε∞ and the Born charges are plain r²SCAN's. The spectrum is VASP's r²SCAN+U, with a U of 3 eV on La's 4f shell, in Dudarev's form. It is of independent electrons on a 2×2×2 mesh, with the empty bands raised by HSE06's shift from r²SCAN+U's levels. Tauc's line is fitted where α is 30,000 to 200,000 per cm, and no gap is given where it ends well below the cells' lowest transitions. The index is at 633 nm, from ε∞ in a finite field, with that spectrum's dispersion.", "check_against_measurements": {"summary": "Against measurements on dense films and bulk glasses of oxides and oxynitrides, this method's mean error, and its root-mean-square error in a change, were: density 1% low and 5% (45 cases); Young's modulus 18% low and 21% (29 cases); index 1% high and 3% (34 cases); dielectric constant κ 3% low and 37% (76 cases); Tauc gap 13% low and 23% (31 cases, and 1 with no value). Over amorphous materials of all sorts, they were 1% high and 2% for 50 bond lengths, and 1% high and 13% for 53 coordination numbers. No formation energy or thermal conductivity was compared. Those cases had no U on La, so the Tauc gap and the index with it haven't been compared with measurements.", "properties": {"density": {"bar": "met", "least_change_taken_as_resolved": "12%"}, "Young's modulus": {"bar": "missed, with an error in a change of 21% (23% among films), against a bar of 11% and 64% for predicting no change", "least_change_taken_as_resolved": "26%"}, "refractive index": {"bar": "missed, with an error in a change of 4.1% among films, against a bar of 3.5% and 19% for predicting no change", "least_change_taken_as_resolved": "7%"}, "dielectric constant κ": {"bar": "missed, with an error in a change of 37% (45% among films), against a bar of 15% and 90% for predicting no change", "least_change_taken_as_resolved": "57%"}, "Tauc gap": {"bar": "missed, with an error in a change of 23%, against a bar of 9% and 39% for predicting no change", "least_change_taken_as_resolved": "26%"}, "mean bond length": {"bar": "missed, with an error in a change of 2.7% among films, against a bar of 2% and 22% for predicting no change", "least_change_taken_as_resolved": "4%"}, "mean coordination number": {"bar": "missed, with an error in a change of 13% (15% among films), against a bar of 10% and 69% for predicting no change", "least_change_taken_as_resolved": "17%"}}}, "density_g_per_cm3": {"mean": 3.699, "standard_error": 0.041, "cells": 6}, "youngs_modulus_gpa": {"mean": 128.67, "standard_error": 5.662, "cells": 6}, "refractive_index": {"mean": 1.733, "standard_error": 0.01, "cells": 4}, "static_dielectric_constant": {"mean": 10.775, "standard_error": 0.596, "cells": 4}, "tauc_gap_ev": {"mean": 5.803, "standard_error": 0.04, "cells": 4}, "mean_coordination": {"mean": 4.829, "standard_error": 0.024, "cells": 6}, "mean_bond_length_angstrom": {"mean": 1.937, "standard_error": 0.006, "cells": 6}, "formation_energy_ev_per_atom": {"mean": -3.302, "standard_error": 0.005, "cells": 6}, "reuss_lower_bound_on_youngs_modulus_gpa": 119.901, "neighbours": {"Al": {"O": {"number": 4.474, "median_distance_angstrom": 1.797}}, "La": {"O": {"number": 7.226, "median_distance_angstrom": 2.522}}, "O": {"Al": {"number": 2.597, "median_distance_angstrom": 1.797}, "La": {"number": 0.622, "median_distance_angstrom": 2.522}}}, "spectrum": {"note": "Near and below the gap it includes the defect states that so fast a quench leaves.", "photon_energy_ev": [4.8, 5.3, 5.8, 6.3, 6.8, 7.3, 7.8, 8.3, 8.8], "epsilon_2": [0.0, 0.001, 0.043, 0.115, 0.316, 0.674, 1.114, 1.723, 2.183]}, "notes_on_the_results": {"remarks": ["HSE06's highest filled and lowest empty levels at Γ, which may be a defect's, lie 5.46, 5.52, 5.38, 5.25 eV apart in the cells. It puts the six levels on each side of the gap 1.17 eV further apart, on average, than r²SCAN+U does.", "Tauc's line is fitted to the cells' mean r²SCAN+U spectrum of independent electrons, raised by that much, where α is 30,000 to 200,000 cm⁻¹. α first reaches 10,000 cm⁻¹ at 6.00 eV and 100,000 cm⁻¹ at 7.20 eV.", "The cells' own indices are 1.722, 1.724, 1.723, 1.762, and those cells' mean density is 3.704 g/cm³."]}, "run_times": ["melt and quench on the learned potential PET-MAD-S 1.6 (with VASP's single points, to correct its pressure), 6 runs (100 atoms): 4,754 to 7,285 s each on 4 vCPUs (AMD EPYC).", "r²SCAN+rVV10 relaxation in VASP, 6 runs (100 atoms): 277 to 762 s each on 16 vCPUs (AMD EPYC, Intel Xeon).", "r²SCAN response to a field in VASP, 4 runs (100 atoms): 789 to 1,245 s each on 16 vCPUs (AMD EPYC, Intel Xeon).", "r²SCAN+rVV10 force constants in VASP, 4 runs (100 atoms): 609 to 1,148 s each on 16 vCPUs (AMD EPYC, Intel Xeon).", "r²SCAN+rVV10 elastic constants in VASP, 6 runs (100 atoms): 857 to 1,275 s each on 16 vCPUs (AMD EPYC, Intel Xeon).", "HSE06 levels in VASP, 4 runs (100 atoms): 138 to 175 s each on 16 vCPUs (AMD EPYC, Intel Xeon).", "r²SCAN+U levels in VASP, 4 runs (100 atoms): 118 to 319 s each on 4 vCPUs (AMD EPYC, Intel Xeon).", "r²SCAN+U optical spectrum in VASP, 4 runs (100 atoms): 445 to 734 s each on 16 vCPUs (AMD EPYC)."]}